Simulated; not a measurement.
{"formula": "Ba2ZrTiO6", "space_group": "Fm-3m", "property": "shifts of the vibrations at Γ with pressure", "method": {"name": "harmonic modes at Γ, from force constants by perturbation theory in r²SCAN, in cells with 2% less and more volume, with the shape and atoms relaxed", "program": "The DFT code, with our own scripts for the modes and their slopes", "known_error": "In our tests on 14 insulators without moments, half of 62 measured slopes, all under 10 cm⁻¹ per GPa, were met within 0.4, and nine in ten within 1.1."}, "notes": ["A Grüneisen parameter is −d ln ν/d ln V, and a slope is that times the frequency over the bulk modulus, both at zero pressure and 0 K.", "In our tests, two codes' Grüneisen parameters differed by up to 0.15 for lines above 170 cm⁻¹, and mostly by up to 0.4 for those from 90 to 150, and none under 90 was compared. For a line near 90 cm⁻¹ that pressure softens fast, they were −5.9 and −4.4.", "Polar modes are taken at their transverse frequencies.", "The remaining notes are on the crystal's structure and ground state.", "The gap in r²SCAN is typically 20 to 30% too narrow, by our tests."], "structure": {"cell": {"a": 8.191}, "sites": [["Ba", "8c", 0.25, 0.25, 0.25], ["Zr", "4a", 0, 0, 0], ["Ti", "4b", 0.5, 0.5, 0.5], ["O", "24e", 0.2573, 0, 0]], "relaxed_in": "r²SCAN", "starting_structure": "a calculated one from the Open Quantum Materials Database"}, "values": {"highest_mode_slope_cm-1_per_GPa": 7.0, "highest_mode_gruneisen_parameter": 1.55, "least_gruneisen_parameter_of_modes_from_50_cm-1": -0.6, "modes": [{"frequency_cm-1": 120, "symmetry": "T2g", "allowed_in": "Raman", "gruneisen_parameter": 2.1, "slope_cm-1_per_GPa": 1.5, "kinetic_energy_and_motion": "Ba 100%"}, {"frequency_cm-1": 121, "symmetry": "T1u", "allowed_in": "infrared", "gruneisen_parameter": 15.5, "slope_cm-1_per_GPa": 10.9, "kinetic_energy_and_motion": "O 80%"}, {"frequency_cm-1": 132, "symmetry": "T1g", "allowed_in": "neither Raman nor infrared", "gruneisen_parameter": -0.6, "slope_cm-1_per_GPa": -0.4, "kinetic_energy_and_motion": "O 100%"}, {"frequency_cm-1": 152, "symmetry": "T1u", "allowed_in": "infrared", "gruneisen_parameter": 4.0, "slope_cm-1_per_GPa": 3.5, "kinetic_energy_and_motion": "Zr 40%, Ba 37%, Ti 21%"}, {"frequency_cm-1": 252, "symmetry": "T2u", "allowed_in": "neither Raman nor infrared", "gruneisen_parameter": 0.15, "slope_cm-1_per_GPa": 0.2, "kinetic_energy_and_motion": "O 100%"}, {"frequency_cm-1": 348, "symmetry": "T1u", "allowed_in": "infrared", "gruneisen_parameter": 1.65, "slope_cm-1_per_GPa": 3.3, "kinetic_energy_and_motion": "Ti 60%, Zr 35%"}, {"frequency_cm-1": 404, "symmetry": "T2g", "allowed_in": "Raman", "gruneisen_parameter": 0.54, "slope_cm-1_per_GPa": 1.3, "kinetic_energy_and_motion": "O 100%"}, {"frequency_cm-1": 457, "symmetry": "Eg", "allowed_in": "Raman", "gruneisen_parameter": 3.44, "slope_cm-1_per_GPa": 9.1, "kinetic_energy_and_motion": "O 100%; stretches Zr–O and Ti–O"}, {"frequency_cm-1": 478, "symmetry": "T1u", "allowed_in": "infrared", "gruneisen_parameter": 1.73, "slope_cm-1_per_GPa": 4.8, "kinetic_energy_and_motion": "O 95%; stretches Zr–O"}, {"frequency_cm-1": 779, "symmetry": "A1g", "allowed_in": "Raman", "gruneisen_parameter": 1.55, "slope_cm-1_per_GPa": 7.0, "kinetic_energy_and_motion": "O 100%; stretches Zr–O and Ti–O"}], "bulk_modulus_GPa": 172}, "ground_state": {"method": "r²SCAN", "program": "dft", "energy_above_hull_meV_per_atom": 1, "magnetic_order": "none"}, "notes_on_the_results": {"notes": ["A separate calculation of its harmonic spectrum, by frozen waves, found no imaginary mode at its own wavevectors."]}, "run_times": {"this_property": ["r²SCAN relaxation in a fixed cell, 3 runs (10 atoms, 7×7×7 k-mesh): from 6 s (2 steps) to 10 s (3 steps) on 4 vCPUs (AMD EPYC), summing to 24 s.", "r²SCAN DFPT Γ-point phonons with their ground state, 3 runs (10 atoms, 5×5×5 k-mesh): 14 to 16 s each on 16 vCPUs (AMD EPYC), summing to 45 s.", "Together these used 14 vCPU-minutes."]}}